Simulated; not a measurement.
{"formula": "Ca2Sb2O7", "space_group": "Imma", "property": "lattice thermal conductivity", "of": {"temperature_K": 600}, "method": {"name": "the phonons' Boltzmann equation with three-phonon, four-phonon and isotope scattering, and wave-like tunnelling between branches, on forces from r²SCAN", "program": "The DFT code, phono3py 4.13 and FourPhonon 1.3, with our own scripts for the force constants", "known_error": "In our tests near 300 K, some in PBEsol, crystals that were too anharmonic for this method or had imaginary modes came out at 0.3 to 4 times the measured value."}, "notes": ["The crystal is taken as perfectly ordered, and any mixing of its elements on one kind of site, as in a solid solution, would usually lower the conductivity, and greatly if their masses differ widely.", "An element's sites are numbered in the order in which the structure lists them.", "Wavevectors q are in the reciprocal axes of the conventional cell. After ≡ comes the shortest equivalent one.", "The values leave out spin–orbit coupling.", "The remaining notes are on the crystal's structure and ground state.", "The gap in r²SCAN is typically 20 to 30% too narrow, by our tests."], "caution": "Some of these results are doubtful; see the notes after them.", "values": {"conductivity_W_per_m_K": null}, "structure": {"cell": {"a": 7.314, "b": 10.228, "c": 7.479}, "sites": [["Ca", "4a", 0, 0, 0], ["Ca", "4c", 0.25, 0.25, 0.25], ["Sb", "4b", 0, 0, 0.5], ["Sb", "4d", 0.25, 0.25, 0.75], ["O", "4e", 0, 0.25, 0.8472], ["O", "8h", 0, 0.0938, 0.2713], ["O", "16j", 0.2086, 0.1182, 0.5634]], "relaxed_in": "r²SCAN", "starting_structure": "a calculated one from the Materials Project"}, "ground_state": {"method": "r²SCAN", "program": "dft", "energy_above_hull_meV_per_atom": 0, "magnetic_order": "none"}, "notes_on_the_results": {"notes": ["The conductivity isn't settled, since at 600 K the calculated widths of its phonons are on average 10.0% of their frequencies, and we trust this perturbation theory only up to 8%. Without four-phonon scattering, whose calculated rates are unsure once they are so high, the mean width would be 5.4%. The fitted force constants give no imaginary phonon.", "The solution itself came to 1.92 W/(m K), as a mean over directions. That and the figures below may be far off, and count as no values. In our tests, crystals that were too anharmonic mostly came out at 0.4 to 0.9 times their measured conductivities, but CuI at 4 times. The force constants were fitted to the forces in 64 randomly displaced supercells, with Born charges found by perturbation theory with r²SCAN.", "By direction, the solution came to 1.89 W/(m K) along a, 2.09 along b and 1.78 along c.", "The heat capacity is 3.00 MJ/(m³ K). In displacements as large as classical thermal motion's, the cubic forces are 19% of the harmonic ones. The strongest bonds set that figure, which says little of a loosely held atom. Over all the modes, most of which carry little heat, the phonons' widths are on average 10.0% of their frequencies, and would be 5.4% without four-phonon scattering. Four-phonon collisions make 27% of the scattering of those that carry the heat.", "Half of the heat is carried by phonons below 70 cm⁻¹, and nine tenths below 488, in a spectrum that reaches 852. Half is carried by free paths of over 5.3 nm, in modes that hold 0.49% of the heat capacity. Half is carried by phonons that are faster than 3.6 km/s, and half by those that live longer than 1.3 ps. These medians follow whichever modes still carry the heat, so more scattering can raise them.", "By frequency, in steps of 100 cm⁻¹ from zero, the shares of the heat are 60, 15, 6, 5, 4, 2 and 4%, with 4% above 700. By branch, counted from the lowest at each wavevector, the first 6 carry 19, 30, 9, 1, 3 and 1%, and the other 60 together 36%.", "These are the 8 modes with the largest shares of the heat on this mesh of 250 wavevectors, each with its number of equivalent wavevectors, its frequency, speed and lifetime, and their joint share: branch 2 at q = (1/5, 1/5, 0), ×4, 47 cm⁻¹, 4.0 km/s, 11 ps, 6.1%; branch 2 at q = (0, 1/5, 1/5), ×4, 46 cm⁻¹, 3.9 km/s, 8.2 ps, 4.4%; branch 2 at q = (0, 1/5, 0), ×2, 30 cm⁻¹, 4.5 km/s, 15 ps, 4.3%; branch 1 at q = (0, 0, 1/5), ×2, 36 cm⁻¹, 3.9 km/s, 11 ps, 3.9%; branch 1 at q = (1/5, 0, 0), ×2, 36 cm⁻¹, 3.8 km/s, 11 ps, 3.6%; branch 2 at q = (1/5, 1/5, 1/5), ×8, 62 cm⁻¹, 3.9 km/s, 2.9 ps, 2.9%; branch 1 at q = (1/5, 1/5, 0), ×4, 44 cm⁻¹, 3.6 km/s, 6.0 ps, 2.8%; branch 1 at q = (0, 1/5, 0), ×2, 28 cm⁻¹, 4.2 km/s, 11 ps, 2.8%. The modes nearest Γ also stand for the longer waves that the mesh misses, so their shares, and those of the lowest frequencies, depend on the mesh. The four-phonon rates are sampled at random, so the lifetime and share of a mode that is scattered mostly that way can be far off.", "It would be 38% higher without four-phonon scattering, the same with one isotope of each element, and the same by relaxation times. Tunnelling between modes gives 44% of it, or 0.85 W/(m K), which is left out of the shares of the heat above. Our own correction for the longest sound waves, which phono3py's mesh samples poorly, gives 9% of the conductivity. In grains of 100 nm, whose walls scatter every phonon, it is 1.77 W/(m K), or 92% as much. Of the heat in those grains, tunnelling aside, half is carried below 86 cm⁻¹ and nine tenths below 583, and the lowest three branches carry 51%. With the bulk crystal's tunnelling, the conductivity within such a grain is 1.75 W/(m K) along a, 1.92 along b and 1.64 along c. Tunnelling isn't calculated again for the mean values without four-phonon scattering, with one isotope of each element and in grains, but is held at 0.85 W/(m K).", "By the fitted force constants, the lowest optical mode at Γ is 81 cm⁻¹, with 90% of its kinetic energy on Ca (59% on Ca2 and 31% on Ca1); and the lowest mode of the waves that double the cell, at the zone-boundary point q = (0, 0, 1) ≡ (0, 1, 0), is 56 cm⁻¹, with 42% of its kinetic energy on O (24% on O1 and 14% on O3), 41% on Ca (41% on Ca1) and 17% on Sb (17% on Sb1).", "At 600 K its phonons are strongly damped. Heat then also shifts their frequencies, which is left out, and can change the value by a third or more.", "A separate calculation of its harmonic spectrum, by frozen waves, found no imaginary mode at its own wavevectors.", "The remaining notes are on the crystal's structure and ground state.", "Only estimates put some other structures of this formula higher, so one may still be lower. They rest partly on a stored DFT result in the DFT code's r²SCAN+rVV10, shifted by a fit to the scale of the DFT code's r²SCAN, and partly on structures that a learned potential relaxed, and DFT didn't."]}, "run_times": {"this_property": ["Drawing of randomly displaced supercells: 3 s on 4 vCPUs (AMD EPYC).", "r²SCAN single point, 52 runs: from 7 s (110 atoms, 2 k-points) to 26 s (110 atoms, 2×2×2 k-mesh) on 16 vCPUs (AMD EPYC), summing to 13 min.", "r²SCAN single point, 16 runs: from 19 s to 40 s (both of those: 66 atoms, 4 k-points) on 4 vCPUs (AMD EPYC), summing to 7.7 min.", "r²SCAN DFPT permittivity and Born charges with their ground state (22 atoms, 45 k-points, further k-points of its own for the field's response): 19 s on 16 vCPUs (AMD EPYC).", "phono3py and FourPhonon, phonon Boltzmann transport with three-phonon scattering and randomly sampled four-phonon processes, after a fit of force constants to given forces (22 atoms, 250 three-phonon q-points): 4.9 min on 16 vCPUs (AMD EPYC).", "Together these used 5.3 vCPU-hours."]}}